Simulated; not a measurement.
{"formula": "Hf2Pd9In", "space_group": "P4/mmm", "property": "Bader charges", "method": {"name": "r²SCAN, with Bader's analysis of the density", "program": "our DFT code", "known_error": "In our tests on over 100 crystals, our DFT code's and VASP's mean charges of an element differed by 0.01 e in the median, and by about 0.3 e at most, in perchlorates, where our DFT code's match a calculation with all the electrons."}, "notes": ["Sites are numbered by element in the order of the structure's list, and are given only where an element's atoms differ by 0.05 e or more.", "A Bader charge is not an oxidation state: in a salt it's usually smaller, and in an alloy it also counts how the atoms share the space.", "Our own script averages the atoms' charges, and gives any maximum of the density on a bond between two like atoms of a non-metal or metalloid to those atoms.", "Electrons between the atoms, as in an electride, count as an atom's unless the density has a maximum there.", "The values leave out spin–orbit coupling."], "values": {"mean_charges_e": {"Hf": 1.85, "Pd": -0.5, "In": 0.81}, "charges_of_unlike_sites_e": {"Pd1": -0.34, "Pd2": -0.59, "Pd3": -0.57, "Pd4": -0.46}, "mean_basin_volumes_Å3": {"Hf": 12.4, "Pd": 16.7, "In": 14.9}}, "structure": {"cell": {"a": 3.987, "c": 11.967}, "sites": [["Hf", "2g", 0, 0, 0.3306], ["Pd", "1c", 0.5, 0.5, 0], ["Pd", "2e", 0, 0.5, 0.5], ["Pd", "2h", 0.5, 0.5, 0.335], ["Pd", "4i", 0, 0.5, 0.1711], ["In", "1a", 0, 0, 0]], "relaxed_in": "r²SCAN", "starting_structure": "a calculated one from the Alexandria database"}, "ground_state": {"method": "r²SCAN", "program": "our DFT code", "energy_above_hull_meV_per_atom": 0, "magnetic_order": "none"}, "run_times": {"this_property": ["Our DFT code, r²SCAN single point with Bader charges (12 atoms, 486 k-points): 35 s on 4 vCPUs (AMD EPYC)."]}}